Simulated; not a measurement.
{"formula": "CdTc2O8", "space_group": "P-3m1", "property": "band gap", "method": {"name": "HSE06, without phonons or spin–orbit coupling, but for the values that name the coupling", "program": "dft"}, "notes": ["HSE06's band edges were sought on its k-mesh, at points where the ground state's bands lie at or near their edges, and where its own levels pointed to a narrower gap. So a place that symmetry doesn't fix is usually taken from those bands, and is only rough.", "Coordinates of k are in the reciprocal axes of the conventional cell."], "values": {"band_gap_eV": 4.71, "gap_type": "indirect", "valence_top_at": "near k = (0, 0.18, 0.33)", "conduction_bottom_at": "near k = (0.19, 0.03, 0.48)", "least_direct_gap_eV": 4.74, "least_direct_gap_at": "near k = (0, 0.25, 0.44)", "band_gap_with_spin_orbit_eV": 4.71}, "structure": {"cell": {"a": 6.16, "c": 4.941}, "sites": [["Cd", "1a", 0, 0, 0], ["Tc", "2d", "1/3", "2/3", 0.344], ["O", "2d", "1/3", "2/3", 0.6859], ["O", "6i", 0.1798, 0.8202, 0.2388]], "relaxed_in": "r²SCAN+rVV10", "starting_structure": "a calculated one from the Open Quantum Materials Database"}, "ground_state": {"method": "r²SCAN+rVV10", "program": "dft", "energy_above_hull_meV_per_atom": 0, "band_gap_eV": 3.66, "magnetic_order": "none"}, "notes_on_the_results": {"notes": ["At their nearest, the two edges' k-points lie 0.25 Å⁻¹ apart.", "Spin–orbit coupling doesn't change the gap in r²SCAN on this structure, and so is taken not to change HSE06's."], "on_the_method": {"known_error": "In our tests on 35 oxides of early transition metals to which it gave over 4 eV, HSE06's gap was always wider than the measured one, mostly an edge of absorption, by 1.0 eV on average."}}, "run_times": {"this_property": ["HSE06 single point with band energies (11 atoms, 36 k-points, bands at 6 k-points): 12 s on 16 vCPUs (AMD EPYC).", "r²SCAN single point, 2 runs (11 atoms): 7 s (80 k-points) and 9 s (252 k-points) on 4 vCPUs.", "r²SCAN single point with band energies, 2 runs (11 atoms, 80 k-points): 10 s (bands at 49 k-points) and 13 s (bands at 70 k-points) on 4 vCPUs.", "r²SCAN+SOC single point with band energies (11 atoms, 80 k-points, with a search for the band edges over many further k-points): 6 s on 16 vCPUs (AMD EPYC).", "Together these used 7.4 vCPU-minutes.", "Of these, the runs added for a study of the band edges with spin–orbit coupling (methods run: r²SCAN, r²SCAN+SOC) used 4.2 vCPU-minutes.", "A calculation may also rest on runs that weren't added for it."]}}